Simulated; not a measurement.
{"formula": "Ba5Ag2F12", "space_group": "C2/m", "property": "orbital make-up of the electronic states", "method": {"name": "r²SCAN, with Löwdin's projections of the states", "program": "our DFT code", "known_error": "In our tests on 61 crystals, our DFT code and VASP agreed within 0.05 eV on a centre and 1 point on a share nine times in ten, but another choice of orbitals often changes a share by 10 to 60% of itself, and typically moves a centre by 0.1 eV, or by 0.3 for an early metal's d and 0.7 for a metal's p."}, "notes": ["Our DFT code projects the states on free atoms' orbitals, made orthogonal by Löwdin's method, and our own script averages over energy, so counts and shares are approximate.", "A shell's centre is the mean energy of the middle 80% of its filled states, over all its element's atoms, and its marks are the means around their 10% and 90% points. Its count includes its share of the bonds, so a formally empty shell has one too.", "What a shell has below the lowest energy that is counted, as in the 2s bands of N, O and F, is left out, so its count can be short.", "Energies are from the valence-band top, and states are counted down to −12 eV, or −17 for Ba 5p. A shell may have gaps between its marks, so its centre is a mean and needn't be a level. Weight in a distant band can pull a mark far out, and the centre too.", "The shares of the highest filled and the lowest empty state are means over any states that are degenerate with them. Those within 0.3 eV can differ, since a flatter band nearby can outweigh that state.", "The empty d shell of Ba is projected on for the shares, and not for the counts.", "The d shell of Ba is wide enough to take in part of the neighbours' states, so its weight in the filled states can be too high.", "These states are calculated without spin–orbit coupling, which would split Ba 5p.", "The remaining notes are on the crystal's structure and ground state.", "r²SCAN puts Cu's and Ag's filled d levels too high, so such a compound's gap is typically 1 to 2 eV too narrow, and can close."], "caution": "Some of these results are doubtful; see the notes after them.", "structure": {"cell": {"a": 13.906, "b": 6.626, "c": 8.566, "beta": 106.61}, "sites": [["Ag", "4g", 0, 0.2127, 0], ["Ba", "2c", 0, 0, 0.5], ["Ba", "4i", 0.3029, 0, 0.1599], ["Ba", "4i", 0.3223, 0, 0.6556], ["F", "4i", 0.06, 0, 0.2462], ["F", "4i", 0.492, 0, 0.2121], ["F", "8j", 0.1598, 0.2469, 0.5835], ["F", "8j", 0.1735, 0.2858, 0.0849]], "relaxed_in": "r²SCAN", "starting_structure": "a calculated one from the Alexandria database"}, "values": {"filled_shells": {"Ag 4d": {"electrons_per_atom": 9.9, "centre_eV": -0.92, "lower_mark_eV": -3.0, "upper_mark_eV": -0.1}, "Ba 5p": {"electrons_per_atom": 5.9, "centre_eV": -10.68, "lower_mark_eV": -11.0, "upper_mark_eV": -9.2}, "F 2p": {"electrons_per_atom": 5.8, "centre_eV": -3.17, "lower_mark_eV": -3.9, "upper_mark_eV": -2.2}}, "shares_within_0.3_eV_of_the_valence_band_top_percent": {"Ag 4d": 75, "F 2p": 23, "Ba 5d": 1, "the rest": 1}, "shares_within_0.3_eV_of_the_conduction_band_bottom_percent": {"F 2p": 9, "Ba 5d": 4, "Ag 4d": 2, "the rest": 85}, "shares_of_the_highest_filled_state_percent": {"Ag 4d": 79, "F 2p": 19, "the rest": 1}, "shares_of_the_lowest_empty_state_percent": {"F 2p": 7, "Ba 5d": 3, "Ag 4d": 2, "the rest": 88}}, "ground_state": {"method": "r²SCAN", "program": "our DFT code", "energy_above_hull_meV_per_atom": 97, "magnetic_order": "none"}, "notes_on_the_results": {"notes": ["The highest energy at which Ba 5p holds most of the states is −10.15 eV, and the next band begins 5.80 eV above that.", "The rest of the states lies in shells that aren't named, such as most elements' outer s, or in no orbital, as between the atoms. At the conduction-band bottom it is so large that the named shells are a poor description. Most metals' empty p shells aren't projected on, so their neighbours' counts and shares take in part of that weight."]}, "run_times": {"this_property": ["Our DFT code, r²SCAN single point with density of states, 2 runs (19 atoms, 75 k-points, 700-point k-mesh for the density of states): 44 to 52 s each on 16 vCPUs (AMD EPYC).", "Of these, the runs added for the analysis of the shells (methods run: r²SCAN) used 14 vCPU-minutes.", "Of these, the runs added for the analysis of the band edges (methods run: r²SCAN) used 12 vCPU-minutes.", "A calculation may also rest on runs that weren't added for it."]}}